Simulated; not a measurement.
{"formula": "VRh4Zn2Ge", "space_group": "P4/mmm", "property": "magnetic ground state among collinear orders", "method": {"name": "r²SCAN", "program": "dft", "known_error": "On metals of V to Ni other than oxides and halides in our tests, it told rightly whether a magnet has a net moment or is an antiferromagnet in 82 of 96, made strong magnets' net moments 14% too large on average, and gave moments to 13 of 22 that have no magnetic order. Its competing phases and elements may have used any of our builds. Put on one zero, their energies agreed within 0.13 meV per atom in nine of ten, but about one magnetic run in fifty ended in another state."}, "notes": ["The moments are spins alone, and a site's is that within a sphere whose radius is about 0.4 of its atom's shortest bond.", "Plain r²SCAN's moments in the antiferromagnetic metals that we tested were about right where the measured ones are large, but 1 to 2 μB too high where those are about 2 μB or less. Plain r²SCAN also gives moments, small or large, to many metals that have no magnetic order."], "caution": "Some of these results are doubtful; see the notes after them.", "values": {"magnetic_order": "antiferromagnetic", "kind_of_order_is_decided_in_this_method": true, "net_moment_μB_per_formula_unit": 0.0, "site_moments_μB": {"V": [1.28, -1.28]}, "list_of_orders": [{"order": "spins opposed in all of the V–V pairs at 4.22 Å and half at 6.04 Å", "energy_meV_per_magnetic_atom": -15.9}, {"order": "the ground state's order (spins opposed in all of the V–V pairs at 4.22 Å and all at 6.04 Å)", "energy_meV_per_magnetic_atom": -15.1}, {"order": "spins opposed in none of the V–V pairs at 4.22 Å and all at 6.04 Å", "energy_meV_per_magnetic_atom": -10.5}, {"order": "spins opposed in all of the V–V pairs at 4.22 Å and none at 6.04 Å", "energy_meV_per_magnetic_atom": -5.9}, {"order": "parallel spins", "energy_meV_per_magnetic_atom": 0}]}, "structure": {"cell": {"a": 4.229, "c": 6.018}, "sites": [["V", "1a", 0, 0, 0], ["Rh", "4i", 0, 0.5, 0.2551], ["Zn", "1b", 0, 0, 0.5], ["Zn", "1c", 0.5, 0.5, 0], ["Ge", "1d", 0.5, 0.5, 0.5]], "relaxed_in": "r²SCAN", "starting_structure": "a calculated one from the Open Quantum Materials Database"}, "ground_state": {"method": "r²SCAN", "program": "dft", "energy_above_hull_meV_per_atom": 27}, "notes_on_the_results": {"notes": ["By their coarse meshes of k-points, the list's energies can be several meV off.", "Spins are opposed in all of the V–V pairs at 4.23 Å and in none at 5.98 Å. The spins form alternating (111) layers, 2.7 Å apart.", "This is the lowest state found from eight collinear starts. The list's distances and energies, per V, are from rougher runs with fewer k-points, on the structure relaxed from parallel spins. With the two compared states relaxed and with the full k-points, this state lies 21 meV per V below parallel spins. The order that is lowest in the list ends 5.7 meV per V above this one. The list leaves out further states, from −0.8 up."]}}